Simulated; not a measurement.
{"formula": "WSe2", "space_group": "P6_3/mmc", "property": "orbital make-up of the electronic states", "method": {"name": "r²SCAN+rVV10, with Löwdin's projections of the states", "program": "our DFT code", "known_error": "In our tests on 61 crystals, our DFT code and VASP agreed within 0.05 eV on a centre and 1 point on a share nine times in ten, but another choice of orbitals often changes a share by 10 to 60% of itself, and typically moves a centre by 0.1 eV, or by 0.3 for an early metal's d and 0.7 for a metal's p."}, "notes": ["Our DFT code projects the states on free atoms' orbitals, made orthogonal by Löwdin's method, and our own script averages over energy, so counts and shares are approximate.", "A shell's centre is the mean energy of the middle 80% of its filled states, over all its element's atoms, and its marks are the means around their 10% and 90% points. Its count includes its share of the bonds, so a formally empty shell has one too.", "Energies are from the valence-band top, and states are counted down to −17 eV. A shell may have gaps between its marks, so its centre is a mean and needn't be a level. Weight in a distant band can pull a mark far out, and the centre too.", "The shares of the highest filled and the lowest empty state are means over any states that are degenerate with them. Those within 0.3 eV can differ, since a flatter band nearby can outweigh that state.", "The rest of the states lies in shells that aren't named, such as most elements' outer s, or in no orbital, as between the atoms. Most metals' empty p shells aren't projected on, so their neighbours' counts and shares take in part of that weight.", "These states are calculated without spin–orbit coupling, which would split Se 4p and W 5d.", "The remaining notes are on the crystal's structure and ground state.", "The gap in r²SCAN+rVV10 is typically 20 to 30% too narrow, by our tests."], "structure": {"cell": {"a": 3.3, "c": 13.15}, "sites": [["W", "2c", "1/3", "2/3", 0.25], ["Se", "4f", "1/3", "2/3", 0.6233]], "relaxed_in": "r²SCAN+rVV10", "starting_structure": "a measured one from the Crystallography Open Database"}, "values": {"filled_shells": {"W 5d": {"electrons_per_atom": 5.0, "centre_eV": -3.22, "lower_mark_eV": null, "upper_mark_eV": -0.9}, "Se 4p": {"electrons_per_atom": 4.2, "centre_eV": -3.77, "lower_mark_eV": -6.2, "upper_mark_eV": -1.6}}, "shares_within_0.3_eV_of_the_valence_band_top_percent": {"W 5d": 66, "Se 4p": 27, "the rest": 7}, "shares_within_0.3_eV_of_the_conduction_band_bottom_percent": {"W 5d": 59, "Se 4p": 33, "the rest": 8}, "shares_of_the_highest_filled_state_percent": {"W 5d": 66, "Se 4p": 26, "the rest": 8}, "shares_of_the_lowest_empty_state_percent": {"W 5d": 57, "Se 4p": 35, "the rest": 8}}, "ground_state": {"method": "r²SCAN+rVV10", "program": "our DFT code", "energy_above_hull_meV_per_atom": 0, "magnetic_order": "none"}, "notes_on_the_results": {"notes": ["Part of W 5d lies far down, among the s bands, which pull its lower mark down to −8.2 eV, so that isn't given as a value."]}, "run_times": {"this_property": ["Our DFT code, r²SCAN+rVV10 single point with density of states (6 atoms, 243 k-points, 1,805-point k-mesh for the density of states): 8 s on 16 vCPUs (Intel Xeon)."]}}